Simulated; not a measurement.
{"formula": "ZnGa2Te3Se", "space_group": "P1", "property": "band gap under pressure", "method": {"name": "r²SCAN+rVV10, from cells of slightly less and more volume with the shape and atoms relaxed, at 0 K", "program": "dft", "known_error": "In our tests of r²SCAN on nine mostly stiff crystals without moments, the gap's dE/d ln V was on average 1.0 eV from the measured one and its dE/dP 7 meV per GPa, though a soft crystal's error per GPa can be many times that."}, "notes": ["The slopes leave out spin–orbit coupling, which can change them.", "The remaining notes are on the crystal's structure and ground state.", "The gap in r²SCAN+rVV10 is typically 20 to 30% too narrow, by our tests.", "With spin–orbit coupling a gap in r²SCAN+rVV10 is usually too narrow, so it needn't be nearer the real one than the gap without."], "caution": "Some of these results are doubtful; see the notes after them.", "values": {"gap_slope_with_pressure_meV_per_GPa": 6.4, "gap_slope_with_log_volume_eV": -0.25, "least_direct_gap_slope_with_log_volume_eV": -2.56, "hydrostatic_bulk_modulus_GPa": 39.0}, "structure": {"cell": {"a": 5.868, "b": 5.879, "c": 7.085, "alpha": 114.37, "beta": 113.48, "gamma": 90.86}, "sites": [["Zn", "1a", 0, 0, 0], ["Ga", "1a", 0.5206, 0.5226, 0.0012], ["Ga", "1a", 0.7549, 0.2819, 0.5158], ["Te", "1a", 0.1411, 0.121, 0.735], ["Te", "1a", 0.3788, 0.88, 0.2753], ["Te", "1a", 0.9136, 0.4189, 0.2733], ["Se", "1a", 0.6231, 0.6417, 0.7478]], "relaxed_in": "r²SCAN+rVV10", "starting_structure": "a calculated one from the Open Quantum Materials Database"}, "ground_state": {"method": "r²SCAN+rVV10", "program": "dft", "energy_above_hull_meV_per_atom": 12, "band_gap_eV": 1.38, "band_gap_with_spin_orbit_eV": 1.17, "magnetic_order": "none"}, "notes_on_the_results": {"notes": ["With 2% less and more volume (steps of 0.02 in ln V), and the shape and atoms relaxed, the pressure changes by +0.82 and −0.74 GPa, which is a bulk modulus of 39.0 GPa. Each 1% of volume changes a by 0.35%, b by 0.36% and c by 0.31%, and the angles too.", "The r²SCAN+rVV10 gap changes by +4 meV when squeezed and by −6 meV when stretched, so dE/d ln V is −0.25 eV and dE/dP is 6.4 meV per GPa.", "The least direct gap changes by +48 meV when squeezed and by −55 meV when stretched, so its dE/d ln V is −2.56 eV and its dE/dP is 65.6 meV per GPa.", "A slope of under 1 eV in the volume is within the method's error, so even its sign is unsure."]}, "run_times": {"this_property": ["r²SCAN+rVV10 relaxation in a fixed cell, 9 runs (7 atoms, 240 k-points): from 13 s (1 step) to 58 s (4 steps) on 16 vCPUs (AMD EPYC), summing to 5.4 min.", "r²SCAN+rVV10 single point with band energies, 3 runs (7 atoms, 4×4×4 k-mesh, bands at 96 k-points): 9 to 15 s each on 16 vCPUs (AMD EPYC), summing to 35 s.", "Together these used 96 vCPU-minutes."]}}